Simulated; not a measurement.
{"formula": "Rb2Hg2PdBr4Cl4", "space_group": "C2/m", "property": "relaxed structure and formation energy", "method": {"name": "r²SCAN+rVV10", "program": "dft"}, "notes": ["A learned potential took the relaxation's first steps, and DFT finished it. No distortion of lower symmetry was looked for, except any that an order of spins or orbitals brings, so the crystal may be unstable against one.", "The values with spin–orbit coupling rest on a further run, with no atom moved. All the others leave it out.", "The hull is built from a list of measured and predicted phases of these elements, in the same method. Most of those were relaxed by a learned potential and then loosely by DFT, which in a few left the potential's cell as it was.", "In our tests the cohesive energies of 22 transition metals missed by 0.4 eV per atom on average, and a compound carries its elements' errors in proportion.", "A label such as Br1 counts that element's sites, in the structure's order.", "Our list of phases has no other structure of this formula, so none was compared.", "In our tests on compounds of Rh, Ir, Pd, Pt or Au with oxygen or a halogen, the gap in r²SCAN+rVV10 was typically 30 to 50% narrower than HSE06's, which may itself be too wide."], "values": {"formation_energy_eV_per_atom": -1.173, "energy_above_hull_meV_per_atom": 0, "cohesive_energy_eV_per_atom": 2.62, "band_gap_eV": 1.84, "gap_is_direct": false, "least_direct_gap_eV": 1.85, "density_g_per_cm3": 5.07, "volume_Å3_per_atom": 28.72, "magnetic_order": "none", "formation_energy_with_spin_orbit_eV_per_atom": -1.17, "band_gap_with_spin_orbit_eV": 1.78, "least_direct_gap_with_spin_orbit_eV": 1.8, "dimensions_of_bonding": 3, "is_polar": false, "nearest_neighbours_Å": {"Pd–Cl": 2.32, "Hg–Br": 2.47, "Rb–Cl": 3.34}, "neighbours": {"Rb": "6 Cl (2 at 3.34, 2 at 3.38 and 2 at 3.39 Å) and 4 Br (1 at 3.62, 2 at 3.66 and 1 at 3.69 Å)", "Hg": "3 Br (1 at 2.47, 1 at 2.48 and 1 at 3.21 Å, the nearest two 178° apart) and 2 Cl at 3.08 Å [2 more Br at 3.53 Å]", "Pd": "4 Cl at 2.32 Å and 2 Br at 3.49 Å [PdCl₄ square]", "Br1": "2 Hg at 2.48 and 3.21 Å, 1 Pd at 3.49 Å and 2 Rb at 3.66 Å", "Br2": "1 Hg at 2.47 Å and 2 Rb at 3.62 and 3.69 Å", "Cl": "1 Pd at 2.32 Å, 1 Hg at 3.08 Å and 3 Rb (1 at 3.34, 1 at 3.38 and 1 at 3.39 Å)"}, "shortest_distances_of_other_pairs_Å": {"Hg–Pd": 3.73}, "lowest_mixture_of_other_formulas": [{"formula": "Rb2Hg2PdBr8", "space_group": "C2/m", "share_of_atoms": 0.5, "formation_energy_eV_per_atom": -0.995, "structure_is_from": "the Materials Project"}, {"formula": "Rb2Hg2PdCl8", "space_group": "C2/m", "share_of_atoms": 0.5, "formation_energy_eV_per_atom": -1.317, "structure_is_from": "the Materials Project"}], "energy_above_that_mixture_meV_per_atom": -17}, "structure": {"cell": {"a": 11.681, "b": 6.802, "c": 9.956, "beta": 109.31}, "sites": [["Rb", "4i", 0.3905, 0, 0.1573], ["Hg", "4i", 0.1304, 0, 0.3967], ["Pd", "2a", 0, 0, 0], ["Br", "4i", 0.094, 0, 0.702], ["Br", "4i", 0.3539, 0, 0.5041], ["Cl", "8j", 0.1303, 0.2382, 0.1332]], "relaxed_in": "r²SCAN+rVV10", "before_relaxation": {"source": "a calculated one from the Open Quantum Materials Database", "space_group": "C2/m", "cell": {"a": 11.863, "b": 7.083, "c": 10.303, "beta": 108.82}, "sites": [["Rb", "4i", 0.3894, 0, 0.1529], ["Hg", "4i", 0.1309, 0, 0.3922], ["Pd", "2a", 0, 0, 0], ["Br", "4i", 0.0912, 0, 0.7], ["Br", "4i", 0.3516, 0, 0.4994], ["Cl", "8j", 0.1275, 0.2322, 0.1299]]}}, "notes_on_the_results": {"notes": ["Through its 3 Br and 2 Cl, Hg shares a face with 1 Pd, an edge with 1 Hg, and a corner with 1 Pd. Through its 2 Br and 4 Cl, Pd shares faces with 2 Hg, and corners with 2 Hg. That count leaves out Rb.", "The formation energy is relative to bcc Rb, solid Hg, fcc Pd (ferromagnetic in r²SCAN+rVV10, unlike the real metal; the moments lower that metal by about 10 meV per Pd atom), solid Br₂ and Cl₂ molecules.", "No moments survive from a start with parallel spins.", "The band gap is indirect, from the zone-boundary point k = (0.5, 0.5, 0) to a point near k = (0.23, 0.49, −0.05). At their nearest, the two edges' k-points lie 0.17 Å⁻¹ apart. The least direct gap lies at a point near k = (0.29, 0.49, −0.07). Here k is in the reciprocal axes of the conventional cell."], "on_the_method": {"known_error": "On compounds with a large volume per atom in our tests, it missed measured formation enthalpies by 0.06 eV per atom and volumes by 1.7% on average. Its competing phases and elements may have used any of our builds. Put on one zero, their energies agreed within 0.13 meV per atom in nine of ten, but about one magnetic run in fifty ended in another state."}}, "run_times": {"relaxation_and_ground_state": ["The learned potential PET-MAD, first guess at the structure, which DFT may not use (13 atoms): 10 s on 4 vCPUs (AMD EPYC).", "r²SCAN+rVV10 single point, 2 runs (13 atoms): 14 s (18 k-points) and 16 s (24 k-points, spin-polarised) on 4 vCPUs (Intel Xeon).", "r²SCAN+rVV10 single point (13 atoms, 108 k-points): 11 s on 16 vCPUs (Intel Xeon).", "r²SCAN+rVV10 relaxation (13 atoms, 24 k-points, 8 steps): 15 s on 16 vCPUs (Intel Xeon).", "r²SCAN+rVV10 single point with band energies, 3 runs (13 atoms, 24 k-points): from 9 s (bands at 45 k-points) to 13 s (bands at 63 k-points) on 16 vCPUs (Intel Xeon), summing to 34 s.", "r²SCAN+rVV10+SOC single point with band energies (13 atoms, 18 k-points, bands at 13 k-points): 30 s on 16 vCPUs (Intel Xeon).", "Together these used 27 vCPU-minutes."]}}